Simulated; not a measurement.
{"material": "P6₃/mmc Ti₃Al(0001) on P-6m2 WN(0001)", "family": "joints between two conductors", "design": {"substrate": "WN", "film": "Ti3Al", "fit": 1}, "method": "One abrupt interface between two stoichiometric slabs in vacuum, at 0 K, with the film strained to the substrate. Indices are on the axes of each space group's standard setting. Each crystal was relaxed beforehand in r²SCAN+rVV10 in VASP. The learned potential PET-MAD ranked its faces and endings, and with D3 chose the arrangement, and but for magnetic metals and some other magnets set the film's thinning and inner displacements and each slab's far face, which DFT holds as they are. r²SCAN+rVV10 in our DFT code (PAW, 480 eV, dipole correction) relaxed up to 6 Å on each side of the interface, and the same atoms of each slab alone, for up to three pairs of endings. The values are those of the pair with the highest work of separation less the cost of its two cuts, which is the potential's less what the bare slabs gain in DFT.", "check_against_measurements": {"summary": "The works were compared with published values for 30 pairs. The 6 pairs of solid elements, whose values rest on estimated surface energies, were 0.27 J/m² off (root mean square), but the 24 of a metal on a carbide, nitride or boride, mostly measured as liquid drops and then raised by 28% (the median by which the solid metals' calculated surface energies exceed their liquids' measured surface tensions), were 1.3 J/m² too high on average, and their differences hardly beat predicting none (1.15 against 1.26 J/m²). The work functions of 41 faces, nearly all of elements, were 0.31 eV off, and 0.11 eV too low on average. Works between other compounds, and the distance, are unchecked. About a fifth of the library was added after this comparison: most of its magnets, ordered alloys and semimetals, every crystal of over 24 atoms, and those with Pr, Nd or a noble gas.", "properties": {"work of separation": {"bar": "missed, with an error in a change of 1.18 J/m², against a bar of 0.45 and 1.44 for predicting no change", "least_change_taken_as_resolved": "1.45 J/m²"}, "contact potential": {"bar": "missed, with an error in a change of 0.41 eV, against a bar of 0.30 and 0.82 for predicting no change", "least_change_taken_as_resolved": "0.45 eV"}}}, "warnings": ["Nothing tests how far the two crystals would react in time, or whether this interface could be grown. Other faces, endings or oxygen contents can give very different values."], "substrate": {"formula": "WN", "space_group": "P-6m2", "lattice_lengths_A": [2.845, 2.845, 2.888], "face": "(0001)", "cells_in_the_ending": 1, "outer_planes_before_relaxing": "W, N at 1.4 Å, W at 2.9 Å", "on_the_relaxed_bare_face": "each element's outermost atom lies at a depth of 0.0 Å for W and 1.4 Å for N", "bare_work_function_eV": 5.26}, "film": {"formula": "Ti3Al", "space_group": "P6_3/mmc", "lattice_lengths_A": [5.74, 5.74, 4.624], "face": "(0001)", "cells_in_the_ending": 1, "outer_planes_before_relaxing": "Ti₃Al, Ti₃Al at 2.3 Å", "on_the_relaxed_bare_face": "each element's outermost atom lies at a depth of 0.0 Å for Al and 0.1 Å for Ti", "note": "The lattice lengths are the unstrained crystal's, and the bare levels the strained film's.", "bare_work_function_eV": 4.37}, "fit": "1 cell of Ti₃Al(0001) on 4 of WN(0001), with [1-210] along [11-20], in 28.0 Å² and 52 atoms; the film is strained by −0.9% and −0.9% in the plane and +0.5% along its normal", "values": {"work_of_separation_J_per_m2": 6.26, "shortest_distance_across_A": 2.79, "contact_potential_eV": -0.89}, "standard_errors": {"work_of_separation_J_per_m2": 0.01, "contact_potential_eV": 0.94, "shortest_distance_across_A": 0.29}, "definitions": {"work_of_separation_J_per_m2": "The energy to part the interface into two relaxed slabs, with the film still strained.", "shortest_distance_across_A": "The shortest distance between an atom of the substrate and one of the film.", "contact_potential_eV": "The film's work function less the substrate's, on the bare faces that join.", "standard_errors": "Rough allowances for tied endings, a field in a slab, charge in r²SCAN's bands or a semimetal's gap on the k-mesh. They aren't statistical, and leave out the method's own error."}, "search": ["the learned potential PET-MAD, with D3's dispersion, relaxed 32 placings of 2 pairs of endings, and has a work of separation of 6.18 J/m² for this one", "WN ends, before relaxing and in one cell of its face, in W, N at 1.4 Å, W at 2.9 Å", "Ti₃Al ends, before relaxing and in one cell of its face, in Ti₃Al, Ti₃Al at 2.3 Å"], "other_endings": ["in the same DFT with WN ending in N, W at 1.4 Å, N at 2.9 Å, which ranks 0.05 J/m² behind: contact potential −2.76 eV and work of separation 6.23 J/m², with a bare work function of 7.13 eV for WN and Ti–N nearest across (its joined cell's furthest atom, of N, moved 0.13 Å)", "another pair of endings ties with the first, in this ranking or in the potential's alone, so its values could have come first"], "bonding": "shortest distance across 2.79 Å (Al–W, the film's atom first); contacts within 1.17 times their covalent radii and 0.7 Å of both atoms' shortest: Al–W 10.7 per nm² at 2.79–2.82 Å, Ti–W 32.1 per nm² at 2.80–2.89 Å", "structure": {"cell_A": [[5.69, 0.0, 0.0], [-2.845, 4.927, 0.0], [0.0, 0.0, 34.56]], "symbols": "N W N W N W N W N W N W N W N W N W N W N W N W N W N W N W N W Ti Ti Ti Al Ti Ti Ti Al Ti Ti Ti Al Ti Ti Ti Al Ti Ti Ti Al", "substrate_atoms": 32, "positions_from_the_learned_potential_A": [[0.01, 1.65, 6.59], [0.01, 0.0, 7.72], [0.0, 1.64, 9.26], [0.0, 0.0, 10.63], [-0.0, 1.64, 12.05], [2.84, 4.92, 13.5], [-0.01, 1.65, 14.89], [2.84, 4.92, 16.33], [-1.42, 4.11, 6.59], [-1.42, 2.47, 7.72], [-1.42, 4.11, 9.26], [-1.42, 2.47, 10.63], [-1.42, 4.11, 12.04], [4.26, 2.46, 13.49], [-1.42, 4.09, 14.89], [4.26, 2.45, 16.37], [2.85, 1.65, 6.59], [2.85, 0.0, 7.72], [2.85, 1.64, 9.26], [2.85, 0.0, 10.63], [2.84, 1.64, 12.04], [-0.0, 4.92, 13.49], [2.84, 1.63, 14.86], [2.84, 0.0, 16.37], [1.43, 4.11, 6.59], [1.43, 2.47, 7.72], [1.42, 4.11, 9.26], [1.42, 2.47, 10.63], [1.42, 4.11, 12.05], [1.42, 2.46, 13.49], [1.41, 4.09, 14.89], [1.43, 2.45, 16.37], [-1.33, 4.06, 27.87], [1.35, 4.06, 27.87], [0.01, 1.74, 27.86], [2.85, 1.64, 27.97], [4.25, 0.84, 25.63], [1.44, 0.84, 25.63], [2.85, 3.27, 25.63], [0.0, 3.29, 25.57], [-1.39, 4.1, 23.28], [1.4, 4.09, 23.28], [-0.0, 1.68, 23.28], [2.85, 1.65, 23.28], [4.24, 0.84, 20.98], [1.45, 0.84, 20.98], [2.85, 3.26, 20.98], [0.0, 3.29, 20.98], [-1.41, 4.1, 18.65], [1.42, 4.1, 18.65], [0.0, 1.66, 18.65], [2.85, 1.64, 18.63]], "relaxed_positions_A": [[0.01, 1.65, 6.59], [0.01, 0.0, 7.72], [0.0, 1.64, 9.26], [0.0, 0.0, 10.63], [-0.0, 1.64, 12.07], [2.85, 4.93, 13.51], [0.01, 1.65, 14.91], [2.85, 4.93, 16.33], [-1.42, 4.11, 6.59], [-1.42, 2.47, 7.72], [-1.42, 4.11, 9.26], [-1.42, 2.47, 10.63], [-1.43, 4.11, 12.06], [4.27, 2.46, 13.49], [-1.41, 4.1, 14.9], [4.27, 2.46, 16.37], [2.85, 1.65, 6.59], [2.85, 0.0, 7.72], [2.85, 1.64, 9.26], [2.85, 0.0, 10.63], [2.84, 1.65, 12.05], [0.0, 4.93, 13.49], [2.85, 1.64, 14.86], [2.85, 0.0, 16.37], [1.43, 4.11, 6.59], [1.43, 2.47, 7.72], [1.42, 4.11, 9.26], [1.42, 2.47, 10.63], [1.42, 4.11, 12.07], [1.43, 2.46, 13.5], [1.42, 4.1, 14.91], [1.43, 2.46, 16.37], [-1.36, 4.08, 27.9], [1.32, 4.09, 27.9], [-0.02, 1.76, 27.9], [2.82, 1.67, 28.0], [4.22, 0.87, 25.66], [1.42, 0.87, 25.66], [2.82, 3.29, 25.66], [-0.02, 3.32, 25.61], [-1.42, 4.12, 23.31], [1.37, 4.12, 23.31], [-0.03, 1.7, 23.31], [2.82, 1.67, 23.31], [4.21, 0.87, 21.0], [1.43, 0.87, 21.0], [2.82, 3.28, 21.0], [-0.02, 3.31, 21.01], [-1.43, 4.12, 18.66], [1.38, 4.12, 18.67], [-0.02, 1.7, 18.68], [2.83, 1.66, 18.65]], "largest_force_eV_per_A": 0.041}, "run_times": ["structure search with the learned potential PET-MAD and D3 (52 atoms): 132 s on 16 vCPUs (AMD EPYC).", "r²SCAN+rVV10 relaxation of a slab in our DFT code, 5 runs (20 to 52 atoms): 51 to 171 s each on 16 vCPUs (Intel Xeon).", "r²SCAN+rVV10 single point of a slab in our DFT code, 5 runs (20 to 52 atoms): 42 to 122 s each on 16 vCPUs (Intel Xeon)."]}